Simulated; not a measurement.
{"formula": "HgZnTe2", "space_group": "P-4m2", "property": "point defect", "of": {"defect": "Zn vacancy"}, "method": {"name": "r²SCAN+rVV10 supercell at one k-point, searched from several starting structures in PBEsol, corrected for its size, and set against HSE06's band edges", "program": "VASP 6.6.1, with our DFT code for the band edges and the permittivity, and pydefect 0.10.1 for the correction"}, "notes": ["At a charge of 0 or above, the vacancy's holes can bond the anions around it in many ways. So further starting structures brought those anions together, or moved one towards the empty site. The most promising new structures, if any, were also relaxed in r²SCAN+rVV10, and count where it finds them clearly lower. A still lower one isn't ruled out.", "The remaining notes are on the crystal's structure and ground state.", "The ground state's two gaps alone don't show whether spin–orbit coupling has inverted the bands.", "Without spin–orbit coupling, a narrow gap in r²SCAN+rVV10 of a compound of Sb, Te, Hg or Tl can be too wide as well as too narrow.", "With spin–orbit coupling a gap in r²SCAN+rVV10 is usually too narrow, unless the bands are inverted, so it needn't be nearer the real one than the gap without."], "caution": "Some of these results are doubtful; see the notes after them.", "structure": {"cell": {"a": 4.439, "c": 6.341}, "sites": [["Hg", "1a", 0, 0, 0], ["Zn", "1c", 0.5, 0.5, 0.5], ["Te", "2g", 0, 0.5, 0.2717]], "relaxed_in": "r²SCAN+rVV10", "starting_structure": "a calculated one from the Materials Project"}, "values": {"host_band_gap_eV": 0.97, "stable_charges": [0, -2], "further_charges_may_be_stable": true, "transition_levels": [{"charges": "0/-2", "above_valence_band_eV": 0.13, "below_conduction_band_eV": 0.84}], "formation_energy_with_fermi_level_at_valence_band_top_eV": {"+3": 1.98, "+2": 1.66, "+1": 1.6, "0": 1.27, "-2": 1.53}, "formation_energy_with_fermi_level_in_mid_gap_eV": 0.56, "growth_for_these_energies": {"favours_the_defect": "most", "chemical_potentials_from_elements_at_0_K_eV": {"Zn": -1.07}, "in_equilibrium_with": ["the phases into which the crystal would decompose, in its place", "elemental Te", "solid ZnTe from the Materials Project"]}, "opposite_growth": {"chemical_potentials_from_elements_at_0_K_eV": {"Zn": -0.75}, "in_equilibrium_with": ["the phases into which the crystal would decompose, in its place", "elemental Hg", "solid HgTe from the Materials Project", "solid ZnTe from the Materials Project"], "adds_to_formation_energy_eV": 0.32}}, "ground_state": {"method": "r²SCAN+rVV10", "program": "our DFT code", "energy_above_hull_meV_per_atom": 11, "magnetic_order": "none"}, "notes_on_the_results": {"notes": ["Charges from +4 to −2 were calculated, in a supercell of 48 atoms whose images lie 11.8 Å apart. There, at one mean-value k-point, away from Γ, VASP relaxed 32 defect structures with PBEsol, and then, with r²SCAN+rVV10, the best at each charge that the defect held. A relaxation stops, often at its first step in the second functional, once it is predicted to gain under 4 meV more in the first or 8 meV in the second, and that gain is counted. One that runs out of steps may have up to 50 meV left. The size correction (after Kumagai and Oba) uses a static permittivity of 14.2 to 17.1 by axis. Across a direct gap of only 0.54 eV that permittivity may be too large, and so the correction too small.", "Aligned by the mean electrostatic potential, HSE06's valence-band top lies 0.22 eV below r²SCAN+rVV10's, and its conduction-band bottom 0.24 eV above r²SCAN+rVV10's, whose gap is 0.51 eV with the supercell's settings. These values leave out spin–orbit coupling, which narrows the ground state's gap by 0.25 eV. Unless it is said below, a deep level stays put while those edges move, so its depth changes by that edge's shift.", "The level (0/−2) takes more than one electron at once, but there the charge −1 lies 0.05 eV higher by a hydrogen-like estimate, so near that a negative U isn't shown. No positive state was found to be stable in the gap (though the crossing (+1/0) lies only 0.33 eV inside the valence band).", "At a charge of −2, its 4 nearest Te (at first 2.65 Å away) move about 0.2 Å inwards. At a charge of 0, its 4 nearest Te (at first 2.65 Å away) move by 0.1 to 0.6 Å inwards, and two Te have formed a bond of 2.86 Å.", "At a charge of +2 it or the atoms near it can rearrange, but the best such structure that was found misses being stable by 0.39 eV where it comes nearest: one Te atom nearby moves 1.6 Å towards the site, and then has 2 Te at 2.82 to 2.85 Å and 1 Zn at 2.91 Å.", "These energies put the crystal 11 meV per atom above its competing phases of other formulas, which is within the functional's error, so it is taken as level with them, which narrows the chemical potentials' range or fixes them.", "With the Fermi level at the valence-band top, the formation energy is 2.53 eV at a charge of +4. By these runs that charge is never stable, and in a larger cell the defect may not keep it.", "With the Fermi level less than 0.20 eV below the conduction-band bottom its energy is below zero, so it would form until it had pushed the Fermi level back.", "At a charge of +1, where it isn't stable, the last carriers may be the band's own, which only so small a cell holds near the defect. Only the nearest neighbours are listed, so longer bonds may be left out.", "The remaining notes are on the crystal's structure and ground state.", "Another structure of this formula, one built by analogy in space group I-42d, lies 8 meV per atom below the crystal."], "on_the_method": {"known_error": "This sort of defect wasn't checked systematically, but donors' levels deeper than 0.1 eV were 0.4 eV from measured ones on average, and anion vacancies' 0.6 eV; formation energies were 0.5 eV off for Schottky and Frenkel pairs, nearly all in halides, and a like calculation of neutral oxygen vacancies was 0.8 eV off."}}, "run_times": {"this_property": ["Our DFT code, r²SCAN single point, 2 runs (4 atoms): 7 s (72 k-points) and 8 s (294 k-points) on 4 vCPUs (AMD EPYC).", "Our DFT code, r²SCAN single point with band energies, 2 runs (4 atoms, 245 k-points): 7 s (bands at 3 k-points) and 15 s (bands at 100 k-points) on 4 vCPUs (AMD EPYC).", "Our DFT code, HSE06 single point (4 atoms, 108 k-points): 26 s on 16 vCPUs (Intel Xeon).", "Our DFT code, r²SCAN single point with band energies (4 atoms, 245 k-points, bands at 4 k-points): 8 s on 4 vCPUs (Intel Xeon).", "Our DFT code, r²SCAN DFPT Γ-point phonons, permittivity and Born charges with their ground state (4 atoms, 294 k-points, further k-points of its own for the field's response): 88 s on 16 vCPUs (Intel Xeon).", "pydefect, finite-size charge corrections, 32 runs: 2 to 4 s each on 4 vCPUs, summing to 98 s.", "Its runs, timed or not, include those on the perfect crystal, and any on an element, but not those behind its hull of competing phases."]}}